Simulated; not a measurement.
{"formula": "Au3SnBi3", "space_group": "R-3", "property": "Mössbauer parameters", "of": {"nucleus": "119Sn"}, "method": {"name": "r²SCAN+rVV10", "program": "dft", "known_error": "In our tests its isomer shifts missed 27 measured ones by 0.12 mm/s on average, and its splittings were typically a quarter off, and too large for tin(II)."}, "notes": ["The parameters are for atoms at rest. Velocities are for the γ ray of 23.87 keV. The splitting has the sign of eQVzz, for the excited level's tabulated quadrupole moment Q of −132 mb (Stone, IAEA, INDC(NDS)-0833, 2021).", "The isomer shift is against CaSnO₃ or SnO₂, from the density at the nucleus by a straight line that is fitted to the measured shifts of 27 sites. How well it ranks similar crystals hasn't been tested.", "Spin–orbit coupling is left out, which can move the gradients at and beside Au, Sn and Bi. In our tests it moved some heavy elements' by next to nothing, and Bi's in Bi₂Se₃ by over half."], "structure": {"cell": {"a": 8.669, "c": 16.829}, "sites": [["Au", "18f", 0.0171, 0.4305, 0.073], ["Sn", "6c", 0, 0, 0.3125], ["Bi", "18f", 0.0432, 0.7784, 0.0973]], "relaxed_in": "r²SCAN+rVV10", "starting_structure": "a calculated one from the Alexandria database"}, "values": {"sites": {"Sn": {"isomer_shift_mm_per_s": 2.58, "quadrupole_splitting_mm_per_s": -0.33, "Vzz_1e21_V_per_m2": 3.97, "asymmetry": 0, "Vzz_axis": "along c"}}}, "ground_state": {"method": "r²SCAN+rVV10", "program": "dft", "energy_above_hull_meV_per_atom": 94, "magnetic_order": "none"}, "notes_on_the_results": {"notes": ["By Löwdin's projections, Sn's valence shell holds 1.77 s and 2.62 p electrons, of which the p orbital along the axis of Vzz holds 0.85 electrons, and the two across it 0.88 each on average. These counts move charge from anions to cations, so they compare only between sites with like neighbours, and to about 0.03 electron. In our tests an imbalance of under 0.2 electron followed the gradient poorly. In a few test crystals an s electron was worth about +3.6 mm/s of shift, and a p electron −0.4."]}, "run_times": {"this_property": ["r²SCAN+rVV10 single point with electric field gradients, 2 runs (14 atoms): 22 s (324 k-points) and 29 s (640 k-points) on 16 vCPUs (Intel Xeon).", "r²SCAN+rVV10 single point (14 atoms, 324 k-points): 27 s on 16 vCPUs (Intel Xeon).", "Together these used 21 vCPU-minutes."]}}